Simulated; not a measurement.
{"formula": "ZrTiSi", "space_group": "P4/nmm", "property": "magnetic ground state among collinear orders", "method": {"name": "r²SCAN", "program": "dft", "known_error": "On metals with no moment on V to Ni or in an f shell in our tests, it told rightly whether a magnet has a net moment or is an antiferromagnet in 4 of 7, gave moments to 7 of 18 that have no magnetic order, and made weak magnets' moments several times too large. Its competing phases and elements may have used any of our builds. Put on one zero, their energies agreed within 0.13 meV per atom in nine of ten, but about one magnetic run in fifty ended in another state."}, "notes": ["The moments are spins alone, and a site's is that within a sphere whose radius is about 0.4 of its atom's shortest bond.", "r²SCAN can give a metal moments that are too large, or that the real one lacks, and can choose the wrong order."], "caution": "Some of these results are doubtful; see the notes after them.", "structure": {"origin_choice": 2, "cell": {"a": 3.8, "c": 7.361}, "sites": [["Zr", "2c", 0.25, 0.25, 0.3588], ["Ti", "2a", 0.75, 0.25, 0], ["Si", "2c", 0.25, 0.25, 0.7422]], "relaxed_in": "r²SCAN", "starting_structure": "a calculated one from the Open Quantum Materials Database"}, "values": {"magnetic_order": "antiferromagnetic", "kind_of_order_is_decided_in_this_method": false, "net_moment_μB_per_formula_unit": 0.0, "site_moments_μB": {"Ti": [0.65, -0.65]}, "list_of_orders": [{"order": "parallel spins", "energy_meV_per_magnetic_atom": 0}, {"order": "the ground state's order (spins opposed in 1/4 of the Ti–Ti pairs at 2.69 Å, half at 3.81 Å and none at 7.33 Å)", "energy_meV_per_magnetic_atom": 0.0}, {"order": "spins opposed in none of the Ti–Ti pairs at 2.69 Å, none at 3.81 Å and all at 7.33 Å", "energy_meV_per_magnetic_atom": 2.3}, {"order": "spins opposed in half of the Ti–Ti pairs at 2.69 Å, half at 3.81 Å and none at 7.33 Å", "energy_meV_per_magnetic_atom": 24}]}, "ground_state": {"method": "r²SCAN", "program": "dft", "energy_above_hull_meV_per_atom": 9}, "notes_on_the_results": {"notes": ["By their coarse meshes of k-points, the list's energies can be several meV off.", "The crystal lies 9 meV per atom above another structure of this formula, one from OQMD in space group P-62m.", "The magnetic order is undecided, since the lowest states are too close to rank with confidence. One of them has a net moment of 0.8 μB per formula unit, and the values are for another. Spins are opposed in 1/4 of the Ti–Ti pairs at 2.69 Å and in half at 3.80 Å. The spins form (110) layers 2.7 Å apart, two up and two down.", "This is the lowest state found from ten collinear starts. The list's distances and energies, per Ti, are from rougher runs with fewer k-points, on the structure relaxed from parallel spins. With the two compared states relaxed and with the full k-points, this state lies 1.6 meV per Ti below parallel spins. The list leaves out further states, from +25 up.", "In its magnetic order, a distortion strains the crystal by up to 0.4% and shifts atoms by up to 0.01 Å, which is averaged out in the structure that is given."]}}